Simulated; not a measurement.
{"formula": "HgCd2S3", "space_group": "Cc", "property": "point defect", "of": {"defect": "interstitial H"}, "method": {"name": "DD-RSH-CAM supercell at one k-point, with the atoms held where r²SCAN+rVV10 left them after a search in PBEsol, and corrected for its size", "program": "VASP 6.6.1, with our DFT code for the band gap and the permittivities, and pydefect 0.10.1 for the correction", "known_error": "Hydrogen's levels were 0.13 eV from measured ones on average in eight semiconductors."}, "notes": ["Charges from +1 to −1 were calculated, in a supercell of 48 atoms whose images lie 11.0 Å apart. There, at one mean-value k-point, away from Γ, VASP relaxed eleven defect structures with PBEsol, and then, with r²SCAN+rVV10, the best at each charge that the defect held. A relaxation stops, often at its first step in the second functional, once it is predicted to gain under 4 meV more in the first or 8 meV in the second, and that gain is counted. One that runs out of steps may have up to 50 meV left. The size correction (after Kumagai and Oba) uses a static permittivity of 11.8 to 12.6 by axis.", "VASP then ran DD-RSH-CAM on four of the defect's structures and on the perfect cell, with the atoms held. Those are the states that were stable in r²SCAN or might become so, and the hybrid hasn't tested any other charge. The valence-band top is the perfect cell's highest level, moved by r²SCAN's step from its k-point to the true top, and the gap of 1.9 eV is DD-RSH-CAM's by our DFT code. These values leave out spin–orbit coupling, which hardly changes the ground state's gap. DD-RSH-CAM's share of exact exchange falls from 100% at short range to 15% at long range, which is the inverse of the crystal's electronic permittivity, and is half way between at 0.4 Å.", "Only its likeliest places were calculated, so a lower one may have been missed. Only the nearest neighbours are listed, so longer bonds may be left out.", "A shallow level's depth isn't the hybrid's own, since the model takes its mass and permittivity from the study in r²SCAN.", "The remaining notes are on the crystal's structure and ground state.", "Without spin–orbit coupling, a narrow gap in r²SCAN+rVV10 of a compound of Sb, Te, Hg or Tl can be too wide as well as too narrow."], "caution": "Some of these results are doubtful; see the notes after them.", "values": {"host_band_gap_eV": 1.93, "stable_charges": [1, 0], "transition_levels": [{"charges": "+1/0", "above_valence_band_eV": 1.92, "below_conduction_band_eV": 0.01, "kind": "shallow donor"}]}, "structure": {"cell": {"a": 7.182, "b": 12.436, "c": 7.188, "beta": 109.53}, "sites": [["Hg", "4a", 0, 0.0841, 0], ["Cd", "4a", 0.0001, 0.25, 0.5002], ["Cd", "4a", 0.4985, 0.0829, 0.5002], ["S", "4a", 0.3729, 0.4159, 0.123], ["S", "4a", 0.3739, 0.2483, 0.6266], ["S", "4a", 0.3774, 0.0837, 0.1266]], "relaxed_in": "r²SCAN+rVV10", "starting_structure": "a calculated one from the Alexandria database"}, "ground_state": {"method": "r²SCAN+rVV10", "program": "our DFT code", "energy_above_hull_meV_per_atom": 18, "magnetic_order": "none"}, "notes_on_the_results": {"notes": ["As the Fermi level rises through the gap, the defect's charge goes from +1 to 0. (+1/0) is shallow: no deeper state of its electron was found, and a hydrogen-like model with a calculated band mass of 0.12 free-electron masses binds it by roughly 0.012 eV. No negative state was found to be stable in the gap (though the crossing (+1/−1) lies only 0.33 eV inside the conduction band).", "Counting from the valence-band top, the study from r²SCAN+rVV10's energies, in HSE06's gap of 1.5 eV, has (+1/0) shallow, about 0.012 eV from the conduction-band bottom by a hydrogen-like model.", "At a charge of +1, it has 1 S at 1.32 Å, and one Cd atom has moved 0.7 Å away from it.", "These further numbers aren't settled. Another state at a charge of 0 isn't counted, since some of the charge is in a band. If it is counted, then by DD-RSH-CAM's own states, at +1, 0 and −1, (+1/0) lies 0.58 eV inside the conduction band. The energy of so spread an electron depends on the cell. At its one k-point, the perfect crystal's lowest empty level lies 0.99 eV above the conduction-band bottom, and the electron gains up to 0.26 eV by exchange with itself."]}, "run_times": {"this_property": ["Our DFT code, r²SCAN DFPT permittivity and Born charges with their ground state (12 atoms, 84 k-points, 288-point k-mesh for the density and further k-points of its own for the field's response): 4.7 min on 16 vCPUs (AMD EPYC).", "Our DFT code, RPA@r²SCAN dielectric matrix at one q-point with its ground state (12 atoms, 3 k-points, 1,262 empty bands, 150 eV screening cutoff): 42 s on 16 vCPUs (AMD EPYC).", "Our DFT code, DD-RSH-CAM single point (12 atoms, 63 k-points): 5.0 min on 16 vCPUs (AMD EPYC).", "Our DFT code, r²SCAN single point, 2 runs (12 atoms): 10 s (32 k-points) and 32 s (135 k-points) on 4 vCPUs (AMD EPYC).", "Our DFT code, r²SCAN single point with band energies (12 atoms, 84 k-points, bands at 150 k-points): 22 s on 16 vCPUs (AMD EPYC).", "Our DFT code, r²SCAN single point with band energies, 2 runs (12 atoms): 18 s (4×4×4 k-mesh, bands at 4 k-points) and 33 s (84 k-points, bands at 5 k-points) on 4 vCPUs (AMD EPYC).", "Our DFT code, HSE06 single point (12 atoms, 63 k-points): 2.4 min on 16 vCPUs (AMD EPYC).", "Our DFT code, r²SCAN DFPT Γ-point phonons, permittivity and Born charges with their ground state (12 atoms, 84 k-points, 288-point k-mesh for the density and further k-points of its own for the field's response): 5.0 min on 16 vCPUs (AMD EPYC).", "pydefect, finite-size charge corrections, 13 runs: 2 to 3 s each on 4 vCPUs, summing to 31 s.", "Its runs, timed or not, include those on the perfect crystal, and the semilocal search for the defect's structures."]}}